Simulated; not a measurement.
{"formula": "Ba6Bi3P", "space_group": "P2_1/c", "property": "refractive index and optical absorption", "method": {"name": "r²SCAN+rVV10 by independent particles, moved to HSE06's gap, without excitons, local fields, phonons or spin–orbit coupling", "program": "dft", "known_error": "In our tests on 54 crystals with direct gaps over 1.2 eV, it missed the refractive index measured below the gap by 3% on average, while Abbe numbers were about a quarter too high, and absorption near the edge was often only half the measured."}, "notes": ["If p, d or f levels of Bi form a band edge, spin–orbit coupling mixes them, which can brighten a weak or forbidden transition, though not one that parity forbids, and can shrink the spread between polarisations.", "The onsets share the error of HSE06's gap. In our tests on 56 compounds of Tl, Pb or Bi, HSE06 without spin–orbit coupling missed the measured gap by 0.5 eV on average, and was usually too wide.", "The remaining notes are on the crystal's structure and ground state.", "The ground state's two gaps alone don't show whether spin–orbit coupling has inverted the bands.", "Without spin–orbit coupling, the gap in r²SCAN+rVV10 of a compound of Pb, Bi or Po can be far wider than the real one, as it is in PbTe and Bi₂Te₃.", "With spin–orbit coupling a gap in r²SCAN+rVV10 is usually too narrow, unless the bands are inverted, so it needn't be nearer the real one than the gap without."], "caution": "Some of these results are doubtful; see the notes after them.", "values": {"refractive_index_at_long_wavelengths": 2.97, "electronic_permittivity": 8.84, "refractive_index_at_589_nm": 3.75, "refractive_index_at_589_nm_by_polarisation": {"nearly perpendicular to the bc plane": 3.62, "along b": 3.83, "at 6° from c": 3.81}, "birefringence_at_long_wavelengths": 0.098, "birefringence_at_589_nm": 0.213, "abbe_number": null, "onset_of_direct_absorption_at_1_per_μm_eV": 1.14, "onset_above_band_gap_eV": 0.17, "onset_of_direct_absorption_at_10_per_μm_eV": 1.73, "direct_absorption_at_589_nm_per_μm": 30, "efficiency_of_an_ideal_solar_cell_0.5_μm_thick_by_direct_absorption_percent": 26.9}, "structure": {"cell": {"a": 8.452, "b": 9.137, "c": 14.662, "beta": 125.08}, "sites": [["Ba", "4e", 0.1306, 0.1784, 0.4348], ["Ba", "4e", 0.2578, 0.6986, 0.4299], ["Ba", "4e", 0.4022, 0.069, 0.2613], ["Bi", "2a", 0, 0, 0], ["Bi", "4e", 0.221, 0.0812, 0.7491], ["P", "2d", 0.5, 0, 0.5]], "relaxed_in": "r²SCAN+rVV10", "starting_structure": "a calculated one from the Alexandria database"}, "ground_state": {"method": "r²SCAN+rVV10", "program": "dft", "energy_above_hull_meV_per_atom": 51, "magnetic_order": "none"}, "notes_on_the_results": {"notes": ["Every transition is moved up by 0.16 eV, which makes the least direct gap 0.97 eV, as in HSE06. That is also its band gap.", "The transition across r²SCAN+rVV10's least direct gap, at Γ, is weak: its Kane energy 2|p|²/m is 0.94 eV, as a mean over polarisations. The first transition at that point whose mean Kane energy is 1 eV or more lies 1.32 eV higher.", "Some polarisation reaches 1 per μm at 1.02 eV, and at 1.33 eV all of them do, a spread of 0.31 eV. The first polarisation lies at 13° from c and the last at 61° from c, 75° apart.", "Up to 8 eV, the mean ε₂, smoothed by 0.1 eV, has a peak of 11 at 3.0 eV.", "Light of 589 nm lies above the direct gap, so the index there is the real part of a complex one, which we haven't tested and which can change fast with the wavelength. The mean index doesn't rise from 656 nm to 486, where it is 3.83 and 3.17, so it has no Abbe number.", "Sunlight (AM1.5G) offers 49.7 mA/cm² above the band gap of 0.97 eV, of which a film 500 nm thick on a mirror, with no reflection at its front, absorbs 42.9. With only the radiative loss of a perfect absorber with that gap, a film's efficiency would be 26.9%.", "Spin–orbit coupling, which is left out, narrows the least direct gap by 0.31 eV, and may move the onsets by as much. A solar cell's efficiency could be far from this one.", "Spin–orbit coupling may invert these bands, which would make this spectrum's edge false."]}, "run_times": {"this_property": ["HSE06 single point with band energies (20 atoms, 8 k-points, bands at 4 k-points): 30 s on 32 vCPUs (AMD EPYC).", "r²SCAN+rVV10 single point with independent-particle optics (20 atoms, 36 k-points, 18-point k-mesh for the optics, 321 bands, k·p interpolation between the k-points): 65 s on 16 vCPUs (Intel Xeon).", "r²SCAN+rVV10 single point with independent-particle optics (20 atoms, 36 k-points, 1 k-point for the optics, 98 empty bands): 61 s on 16 vCPUs (Intel Xeon).", "Together these used 50 vCPU-minutes."]}}